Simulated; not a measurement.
{"formula": "Mn5NiPd6", "space_group": "Immm", "property": "altermagnetism and spin splitting", "method": {"name": "r²SCAN", "program": "dft", "known_error": "Its classing of a given order agreed with a second analysis for all 137 antiferromagnets in our tests, so it is as sure as the calculated order and structure."}, "notes": ["The remaining notes are on the crystal's structure and ground state.", "r²SCAN can give a metal moments that are too large, or that the real one lacks, and can choose the wrong order.", "r²SCAN's large moments on Mn made several metals' volumes over 5% too large in our tests."], "values": {"is_altermagnet": false, "largest_spin_moment_within_a_sphere_μB": 4.11}, "structure": {"cell": {"a": 3.975, "b": 7.269, "c": 11.972}, "sites": [["Mn", "2a", 0, 0, 0], ["Mn", "4i", 0, 0, 0.3394], ["Mn", "4j", 0.5, 0, 0.1675], ["Ni", "2d", 0.5, 0, 0.5], ["Pd", "4h", 0, 0.2505, 0.5], ["Pd", "8l", 0, 0.2498, 0.1663]], "relaxed_in": "r²SCAN", "starting_structure": "a calculated one from the Alexandria database"}, "ground_state": {"method": "r²SCAN", "program": "dft", "energy_above_hull_meV_per_atom": 31, "magnetic_order": "antiferromagnetic"}, "notes_on_the_results": {"notes": ["In the calculated order, spins are parallel out to 2.77 Å, and opposed in all of the Mn1–Mn3 pairs at 2.82 Å and in all of the Mn2–Mn3 pairs at 2.86 Å. An element's sites are numbered as they come in the structure. The real crystal's pattern can be another.", "It isn't an altermagnet, since a translation takes one spin's atoms to the other's, which makes the two spins' bands the same at every k-point. None of the orders that were searched is one."]}}